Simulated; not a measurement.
{"material": "amorphous Ba₀.₉Hf₀.₁O₁.₁ on Ge", "family": "amorphous insulators on silicon, germanium and other cubic channels", "design": {"channel": "Ge", "host": "Ba", "guest": "Hf", "share": 0.1, "nitrogen": 0}, "what": "one cell of amorphous Ba₀.₉Hf₀.₁O₁.₁", "formula": "Ba39Hf4O47", "method": "Quenched from the melt with the learned potential PET-MAD, which also gave the vibrations, and relaxed with its cell in r²SCAN (our DFT code). The gap with vibrations is from one snapshot, so its difference from the gap at rest is noisy. A gap is at Γ. It passes over one filled level for every 20 anions, and up to as many empty ones that are spread over fewer than ten atoms. Our DFT code is version 0.2.0, and VASP is version 6.6.1, in our patched build r10. PET-MAD gives forces in two ways, as the gradient of its energy and by a quicker direct prediction, which needn't agree with it. This cell was quenched with the gradient, and the glasses in the method's own check against measurements with the direct forces. The optical permittivity is from r²SCAN in VASP.", "check_against_measurements": {"summary": "This method failed its check, against internal photoemission from one group on 12 channels and photoemission from seven groups on silicon. Between channels, a change in the insulator's conduction edge over the channel's valence edge was 0.68 eV off (root mean square), where 0.5 was allowed and predicting no change gives 0.70. A change of insulator was 0.69 eV off for electrons, against 0.64, and 0.87 for holes, against 0.92. Without silica, both were about twice as far off as predicting no change. Against internal photoemission, the conduction edges of insulators other than silica lay 0.5 eV too low on silicon, on average, and 0.5 eV too high on germanium. Barriers for holes were 0.7 eV too high on average, and Al₂O₃'s and HfO₂'s on silicon 0.9 to 2.3 eV too high. Nine of the alloy channels weren't compared, SiGe among them. The channel's gap, which the barrier for electrons subtracts, is unchecked, as are the density, the permittivity and the bonds.", "properties": {}}, "caveats": ["By our own rule, a cell is partly crystallised if its cations' strongest Bragg peak is over half a perfect crystal's. Glassy ones have 0.15 to 0.4 of it, and some lie between.", "The hybrid's gaps of these glasses can miss those of real films by about 2 eV either way. Silica's is 9.9 eV against a measured 8.9 (Afanas'ev and Stesmans, 2000)."], "quench_ps": 13.8, "partly_crystallised": false, "density_g_cm3": 5.289, "optical_permittivity_zz": 3.518, "gap_ev": {"r2scan": 2.538, "hse06": 3.405, "dielectric_dependent_pbe0": 4.403, "dielectric_dependent_pbe0_with_vibrations": 4.15}, "cations": {"Ba": {"anions_around": 4.769, "median_bond_angstrom": 2.644}, "Hf": {"anions_around": 4.25, "median_bond_angstrom": 1.964}}, "largest_force_left_ev_angstrom": 0.062, "structure_from_learned_potential": {"lattice_angstrom": [[12.982, 0.0, 0.0], [0.0, 12.982, 0.0], [0.0, 0.0, 12.982]], "sites_fractional": [["Ba", 0.6075, 0.7196, 0.9661], ["O", 0.2917, 0.3966, 0.0017], ["O", 0.2417, 0.7701, 0.2884], ["Ba", 0.3652, 0.2228, 0.9849], ["Ba", 0.9136, 0.7492, 0.4968], ["O", 0.5672, 0.5571, 0.3711], ["Ba", 0.4056, 0.7886, 0.7811], ["O", 0.7664, 0.9457, 0.8316], ["Hf", 0.1333, 0.0676, 0.9179], ["O", 0.5312, 0.6656, 0.1399], ["Ba", 0.8483, 0.9302, 0.0066], ["Ba", 0.0941, 0.7617, 0.9273], ["Ba", 0.3594, 0.9085, 0.0792], ["O", 0.9303, 0.3839, 0.0415], ["Ba", 0.0754, 0.0137, 0.1931], ["Ba", 0.0694, 0.5812, 0.6863], ["O", 0.0615, 0.3549, 0.2872], ["Ba", 0.829, 0.9812, 0.3544], ["Ba", 0.3815, 0.5749, 0.0456], ["O", 0.558, 0.1922, 0.022], ["O", 0.5608, 0.1688, 0.3752], ["Ba", 0.4284, 0.0326, 0.3767], ["O", 0.0766, 0.8311, 0.1143], ["O", 0.2574, 0.7261, 0.037], ["Hf", 0.1513, 0.872, 0.6954], ["O", 0.4456, 0.6079, 0.8505], ["O", 0.0249, 0.8677, 0.6168], ["Ba", 0.6097, 0.9466, 0.6002], ["Ba", 0.3276, 0.1143, 0.6787], ["Ba", 0.1249, 0.4285, 0.1063], ["Ba", 0.8114, 0.2067, 0.4869], ["Ba", 0.5712, 0.5631, 0.7101], ["O", 0.751, 0.9702, 0.1682], ["O", 0.192, 0.1744, 0.8303], ["Ba", 0.3314, 0.4499, 0.8156], ["O", 0.9869, 0.4089, 0.7775], ["O", 0.9572, 0.6702, 0.8275], ["Ba", 0.5814, 0.2626, 0.6873], ["Ba", 0.5934, 0.0378, 0.8857], ["Ba", 0.1046, 0.1991, 0.4097], ["O", 0.9962, 0.0915, 0.9725], ["O", 0.4565, 0.4082, 0.6066], ["O", 0.2599, 0.9393, 0.6189], ["Ba", 0.1625, 0.8859, 0.423], ["O", 0.5598, 0.8781, 0.4168], ["O", 0.7815, 0.0196, 0.5517], ["O", 0.7782, 0.6844, 0.3463], ["O", 0.7452, 0.3852, 0.3038], ["Ba", 0.7857, 0.7465, 0.7657], ["Ba", 0.9111, 0.2686, 0.9004], ["Ba", 0.6132, 0.3619, 0.952], ["O", 0.9714, 0.1863, 0.5914], ["O", 0.5719, 0.757, 0.6852], ["O", 0.7931, 0.7381, 0.0382], ["O", 0.2706, 0.2515, 0.5437], ["O", 0.1213, 0.9414, 0.8294], ["Ba", 0.6252, 0.7032, 0.4833], ["Ba", 0.8776, 0.5666, 0.9679], ["Ba", 0.6099, 0.8421, 0.2294], ["Ba", 0.0997, 0.2876, 0.6873], ["Ba", 0.3897, 0.6265, 0.3261], ["O", 0.0488, 0.6155, 0.1628], ["O", 0.9333, 0.1352, 0.3208], ["O", 0.0028, 0.5827, 0.4997], ["O", 0.4852, 0.9867, 0.2026], ["Hf", 0.3184, 0.3959, 0.5474], ["O", 0.1964, 0.7384, 0.7417], ["O", 0.4843, 0.8824, 0.9336], ["O", 0.7741, 0.6342, 0.6023], ["Ba", 0.5738, 0.3602, 0.4162], ["Ba", 0.9089, 0.7457, 0.2051], ["Ba", 0.6227, 0.1283, 0.1907], ["Ba", 0.9052, 0.024, 0.6889], ["O", 0.7085, 0.5701, 0.8555], ["O", 0.1993, 0.046, 0.3356], ["O", 0.2197, 0.4505, 0.6466], ["O", 0.2538, 0.5726, 0.1946], ["O", 0.5094, 0.0751, 0.708], ["O", 0.7181, 0.3658, 0.5616], ["Ba", 0.6803, 0.561, 0.2237], ["Ba", 0.891, 0.2966, 0.2137], ["O", 0.2272, 0.0537, 0.0315], ["Ba", 0.123, 0.5187, 0.3605], ["Hf", 0.175, 0.7094, 0.1658], ["Ba", 0.8218, 0.5023, 0.4503], ["Ba", 0.8111, 0.4528, 0.7157], ["O", 0.9834, 0.87, 0.3443], ["O", 0.4663, 0.3183, 0.8366], ["O", 0.3077, 0.4723, 0.4191], ["O", 0.7284, 0.3004, 0.8217]]}, "structure_after_r2scan": {"lattice_angstrom": [[12.989, -0.27, -0.178], [-0.27, 12.443, 0.138], [-0.178, 0.138, 13.26]], "sites_fractional": [["Ba", 0.6085, 0.7188, 0.9787], ["O", 0.2915, 0.3764, 0.0203], ["O", 0.2275, 0.8103, 0.2223], ["Ba", 0.3956, 0.2157, 0.9863], ["Ba", 0.8894, 0.7605, 0.5045], ["O", 0.5421, 0.5399, 0.3644], ["Ba", 0.4137, 0.7945, 0.7831], ["O", 0.781, 0.9378, 0.862], ["Hf", 0.1606, 0.0829, 0.89], ["O", 0.5097, 0.6952, 0.1486], ["Ba", 0.8584, 0.9268, 0.0343], ["Ba", 0.0976, 0.7876, 0.8935], ["Ba", 0.3849, 0.888, 0.0813], ["O", 0.8803, 0.3799, 0.0312], ["Ba", 0.1212, 0.9877, 0.1579], ["Ba", 0.0714, 0.5969, 0.6711], ["O", 0.0701, 0.3349, 0.2535], ["Ba", 0.8522, 0.9982, 0.3626], ["Ba", 0.3734, 0.5657, 0.0556], ["O", 0.5828, 0.19, 0.0328], ["O", 0.5673, 0.1282, 0.4461], ["Ba", 0.4145, 0.0092, 0.3743], ["O", 0.0462, 0.8087, 0.0785], ["O", 0.2214, 0.6869, 0.0074], ["Hf", 0.1739, 0.8922, 0.66], ["O", 0.4381, 0.6116, 0.8713], ["O", 0.0517, 0.8675, 0.5787], ["Ba", 0.5935, 0.9542, 0.5746], ["Ba", 0.3446, 0.1385, 0.656], ["Ba", 0.1152, 0.4135, 0.0893], ["Ba", 0.7998, 0.1863, 0.5395], ["Ba", 0.5503, 0.542, 0.7467], ["O", 0.7644, 0.0035, 0.1883], ["O", 0.2247, 0.2067, 0.8177], ["Ba", 0.3124, 0.4327, 0.8349], ["O", 0.0003, 0.4184, 0.7681], ["O", 0.9508, 0.6869, 0.8147], ["Ba", 0.5832, 0.2686, 0.7028], ["Ba", 0.6148, 0.0431, 0.8878], ["Ba", 0.1192, 0.1972, 0.3845], ["O", 0.0313, 0.0931, 0.9576], ["O", 0.4507, 0.4027, 0.6006], ["O", 0.2812, 0.9612, 0.5794], ["Ba", 0.1622, 0.8716, 0.3983], ["O", 0.5189, 0.8341, 0.4127], ["O", 0.7904, 0.9485, 0.5639], ["O", 0.7581, 0.6854, 0.355], ["O", 0.7239, 0.3781, 0.2958], ["Ba", 0.7627, 0.7497, 0.7603], ["Ba", 0.9138, 0.2565, 0.881], ["Ba", 0.6601, 0.3675, 0.9682], ["O", 0.9302, 0.1732, 0.6847], ["O", 0.5674, 0.745, 0.6879], ["O", 0.7798, 0.7319, 0.0804], ["O", 0.2437, 0.2817, 0.5267], ["O", 0.1353, 0.9777, 0.7785], ["Ba", 0.6049, 0.6726, 0.501], ["Ba", 0.8864, 0.5855, 0.9798], ["Ba", 0.6243, 0.8406, 0.2483], ["Ba", 0.0917, 0.2881, 0.6745], ["Ba", 0.3891, 0.6574, 0.3225], ["O", 0.0328, 0.5946, 0.1691], ["O", 0.9178, 0.1826, 0.3911], ["O", 0.9953, 0.5857, 0.4818], ["O", 0.4934, 0.9882, 0.208], ["Hf", 0.309, 0.4251, 0.5507], ["O", 0.2106, 0.7586, 0.7232], ["O", 0.5049, 0.8812, 0.9374], ["O", 0.777, 0.6293, 0.602], ["Ba", 0.5695, 0.3433, 0.4304], ["Ba", 0.9079, 0.731, 0.2271], ["Ba", 0.6253, 0.1379, 0.2071], ["Ba", 0.9127, 0.9839, 0.7171], ["O", 0.7112, 0.5707, 0.8674], ["O", 0.2143, 0.0447, 0.3194], ["O", 0.2245, 0.4662, 0.6608], ["O", 0.2433, 0.5787, 0.199], ["O", 0.5134, 0.0722, 0.7158], ["O", 0.7166, 0.3649, 0.568], ["Ba", 0.658, 0.5581, 0.2277], ["Ba", 0.8766, 0.2938, 0.2186], ["O", 0.2549, 0.0313, 0.9931], ["Ba", 0.1141, 0.512, 0.3467], ["Hf", 0.1553, 0.6979, 0.138], ["Ba", 0.8175, 0.4954, 0.4496], ["Ba", 0.8162, 0.4651, 0.7239], ["O", 0.9964, 0.8951, 0.3102], ["O", 0.4839, 0.3443, 0.8495], ["O", 0.2881, 0.5278, 0.4409], ["O", 0.7316, 0.2924, 0.8227]]}, "run_times": ["r²SCAN and HSE06 on the channel's crystal in our DFT code (8 atoms): 44 s on 16 vCPUs (Intel Xeon).", "melt and quench of the insulator on the channel with PET-MAD, 10 runs (213 atoms): 721 to 1,170 s each on 16 vCPUs (AMD EPYC).", "r²SCAN relaxation of the stack in our DFT code, 10 runs (213 atoms): 396 to 1,204 s each on 16 vCPUs (AMD EPYC, Intel Xeon).", "melt, quench and vibrations of the glass with PET-MAD, on its energy's gradient, 6 runs (90 atoms): 2,021 to 2,104 s each on 4 vCPUs (AMD EPYC).", "r²SCAN relaxation of the glass in our DFT code, 6 runs (90 atoms): 388 to 1,434 s each on 16 vCPUs (Intel Xeon).", "levels of the glass in our DFT code, once with HSE06 and twice with dielectric-dependent PBE0, 6 runs (90 atoms): 337 to 1,194 s each on 16 vCPUs (AMD EPYC, Intel Xeon)."]}